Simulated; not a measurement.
{"material": "amorphous Ge₄₄Te₄₅Se₁₁", "nominal_atomic_percent": {"Ge": 44.0, "Se": 11.0, "Te": 45.0}, "how_its_cells_were_made": "A learned potential (a NEP) cooled 6 melts of about 100 atoms (starting temperature 1200 K) at 0.7 to 2.1 K/ps, under 0.3 GPa, and another, PET-MAD, annealed them. VASP, in r²SCAN+rVV10 without spin, then relaxed each glass's atoms and volume at 0 K. The melts were cooled under a load, which was chosen to bring six trial glasses near their measured densities. So fast a quench leaves more disorder than a real glass has, and the composition may really crystallise or unmix.", "cell": "Number 1 of 6. One cell's values scatter about the glass's.", "atoms_in_the_cell": {"Ge": 44, "Se": 11, "Te": 45}, "structure": {"method": "A learned potential's quench, last relaxed in r²SCAN+rVV10 by our DFT code.", "cubic_cell_side_angstrom": 14.509, "positions_angstrom": {"Ge": [[9.15, 14.5, 14.33], [12.74, 8.98, 4.81], [12.03, 7.6, 0.83], [7.52, 6.8, 2.94], [0.2, 14.41, 2.16], [4.6, 6.67, 10.55], [3.04, 2.08, 8.21], [9.99, 4.44, 6.92], [5.25, 10.66, 11.1], [6.62, 6.41, 6.99], [2.3, 6.89, 11.71], [11.8, 14.17, 4.45], [7.68, 13.26, 12.61], [1.15, 11.82, 6.2], [12.44, 10.97, 1.39], [10.88, 2.07, 10.44], [9.8, 8.59, 7.66], [2.43, 6.46, 7.08], [10.18, 3.92, 13.8], [3.96, 12.89, 3.01], [8.6, 12.05, 9.57], [12.06, 2.85, 2.34], [9.32, 5.05, 3.04], [5.94, 4.04, 7.48], [4.2, 3.2, 13.92], [4.48, 14.35, 1.06], [3.0, 3.24, 10.58], [13.49, 2.32, 5.44], [7.9, 13.09, 2.87], [13.86, 4.39, 11.73], [1.81, 11.22, 9.57], [0.58, 2.07, 8.07], [11.37, 6.82, 11.61], [3.59, 7.11, 2.77], [3.82, 14.49, 7.05], [13.19, 10.33, 12.26], [11.46, 12.11, 11.45], [6.79, 1.74, 8.56], [3.44, 13.66, 13.33], [0.37, 8.49, 3.72], [5.72, 7.26, 14.13], [1.97, 10.28, 4.34], [13.48, 7.71, 9.03], [14.06, 13.75, 12.75]], "Se": [[11.23, 2.23, 4.77], [11.66, 14.21, 12.64], [7.09, 13.78, 10.26], [14.43, 11.76, 13.93], [2.35, 11.34, 2.2], [9.24, 3.24, 1.43], [11.37, 9.76, 13.91], [5.41, 4.47, 9.98], [14.16, 4.01, 6.97], [9.08, 11.29, 11.89], [13.83, 0.41, 6.85]], "Te": [[5.39, 5.28, 3.14], [11.02, 12.76, 8.92], [0.98, 0.93, 14.19], [6.32, 0.21, 6.41], [3.33, 8.06, 0.27], [13.83, 7.06, 12.55], [4.74, 1.28, 12.16], [12.68, 3.26, 13.97], [5.7, 11.76, 13.58], [0.79, 9.44, 7.88], [12.35, 7.12, 6.62], [6.45, 8.2, 11.76], [0.17, 13.25, 10.12], [9.58, 6.45, 13.53], [0.25, 2.55, 3.19], [3.57, 3.87, 6.3], [3.94, 12.12, 8.25], [3.5, 2.21, 1.74], [8.11, 3.81, 5.06], [8.66, 6.28, 8.68], [8.78, 2.54, 12.1], [6.33, 4.71, 13.71], [6.03, 11.6, 3.88], [7.76, 8.06, 5.23], [4.11, 8.85, 4.67], [11.87, 5.52, 3.17], [11.78, 4.78, 9.98], [10.83, 9.14, 3.01], [1.32, 6.05, 3.6], [9.33, 13.36, 5.0], [2.47, 14.19, 4.79], [2.07, 4.59, 13.27], [9.21, 11.94, 0.97], [7.32, 8.67, 1.16], [1.47, 5.51, 9.48], [2.69, 9.96, 11.69], [6.94, 0.71, 1.57], [4.6, 7.86, 8.19], [0.17, 1.98, 10.66], [9.45, 1.97, 8.05], [14.47, 8.94, 1.24], [7.49, 10.34, 8.08], [13.1, 11.51, 5.24], [11.11, 8.98, 10.08], [12.0, 14.39, 1.8]]}}, "density": {"method": "The volume that VASP's r²SCAN+rVV10 gave after the learned potential's quench.", "known_error": "It was about 4% under the measured density in 32 chalcogenide glasses and films.", "g_per_cm3": 5.33}, "thermal_conductivity": {"method": "Calculated by the harmonic theory of Allen and Feldman, in r²SCAN+rVV10 without spin, by our plane-wave PAW DFT code. That relaxed the cell's atoms again at its volume, to 0.003 eV/Å, and found its force constants by perturbation theory, at 300 eV and Γ. They were interpolated to 4×4×4 wavevectors. The long-ranged forces of the Born charges are left out in this cell, where the filled and empty levels at that k-point, which may be a defect's, lie within 0.5 eV, and the levels there are smeared by 0.05 eV. A mode's diffusivity sums its couplings to the others by the heat flux, and we gave that sum's delta function a Gaussian's standard deviation of 0.33 meV, which is four spacings of the lower half of the modes. The modes have Bose–Einstein statistics, and the structure is frozen at every temperature. Anharmonicity, the long free paths of sound waves, any electrons' heat and a film's interfaces are left out.", "known_error": "It usually reads low, and it failed its check on changes. For about 35 chalcogenide glasses and films at room temperature, it gave a median of about 0.75 of the measured value, and 0.6 to 1.15 for eight in ten. Most bulk selenides read about 0.7, as did Ge₂Sb₂Te₅, the best-measured film, while one laboratory's films and two Te-rich glasses mostly read high. It followed the changes among bulk Ge–Ga–Se glasses, but among like tellurides it did worse than assuming none. Other temperatures are unchecked, and many such glasses soften or crystallise below 600 K.", "cautions": ["Some of these results are doubtful; see the notes after them."], "at_300_k_w_per_m_k": 0.165, "along_x_y_and_z_at_300_k_w_per_m_k": [0.162, 0.17, 0.164], "by_temperature_w_per_m_k": {"100 K": 0.154, "150 K": 0.161, "200 K": 0.163, "250 K": 0.165, "300 K": 0.165, "400 K": 0.166, "500 K": 0.166, "600 K": 0.167}, "notes_on_the_results": {"cautions": ["In this cell, some interpolated modes away from Γ are imaginary, and are left out."]}}, "notes_on_the_results": {"remarks": ["2 of the 6 melts showed Bragg peaks at first, and ended amorphous only when cooled again, faster."]}, "run_times": ["r²SCAN+rVV10 relaxation, perturbation theory and Allen–Feldman sums in our DFT code (100 atoms): 1,554 s on 16 vCPUs (Intel Xeon)."]}